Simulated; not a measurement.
{"formula": "SrCaI2Br2", "space_group": "C2/m", "property": "effective masses", "method": {"name": "r²SCAN+rVV10 without spin–orbit coupling or phonons, as the bare bands' conductivity masses, averaged over each edge's carriers at 300 K", "program": "The DFT code and BoltzTraP2 26.3.1", "known_error": "In our tests against HSE06 with spin–orbit coupling, r²SCAN's mean masses were 8% off for the electrons of 12 semiconductors and 13% off for the holes of nine, which were mostly too light."}, "notes": ["The layers lie in the bc plane.", "A carrier's mass is the harmonic mean over directions.", "The distance to the next band is the least at one k-point, among the states within 0.1 eV of the edge.", "Spin–orbit coupling on its heavy atoms can change the masses markedly.", "Coordinates of k are in the reciprocal axes of the conventional cell.", "The remaining notes are on the crystal's structure and ground state.", "The gap of a halide in r²SCAN+rVV10 is typically 25 to 35% too narrow, by our tests.", "With spin–orbit coupling a gap in r²SCAN+rVV10 is usually too narrow, so it needn't be nearer the real one than the gap without."], "structure": {"cell": {"a": 15.292, "b": 4.503, "c": 7.777, "beta": 118.59}, "sites": [["Sr", "2a", 0, 0, 0], ["Ca", "2d", 0, 0.5, 0.5], ["I", "4i", 0.1363, 0, 0.7787], ["Br", "4i", 0.3878, 0, 0.713]], "relaxed_in": "r²SCAN+rVV10", "starting_structure": "a calculated one, made by putting other elements into a structure from the Materials Project or the Crystallography Open Database and relaxing it with the learned potential PET-OMat"}, "values": {"electron_mass_mₑ": 0.78, "electron_masses_by_direction_mₑ": {"along b": 0.43, "at 13° from c": 0.95, "at 13° from the normal to the bc plane": 2.1}, "electron_mass_within_layers_mₑ": 0.6, "electron_density_of_states_mass_mₑ": 1.3, "effective_density_of_conduction_states_at_300_K_per_cm3": 3.6e+19, "conduction_bottom_at": "zone-boundary point k = (1, 0, 0)", "distance_to_the_next_conduction_band_eV": 0.14, "hole_mass_mₑ": 0.89, "hole_masses_by_direction_mₑ": {"at 25° from [101]": 0.4, "along b": 1.5, "at 14° from [10−1]": 4.0}, "hole_mass_within_layers_mₑ": 1.5, "hole_density_of_states_mass_mₑ": 1.2, "effective_density_of_valence_states_at_300_K_per_cm3": 3.4e+19, "valence_top_at": "Γ", "distance_to_the_next_valence_band_eV": 0.24}, "ground_state": {"method": "r²SCAN+rVV10", "program": "dft", "energy_above_hull_meV_per_atom": 42, "magnetic_order": "none"}, "run_times": {"this_property": ["r²SCAN+rVV10 single point with band energies, 2 runs (6 atoms, 45 k-points): 6 s (bands at 30 k-points) and 25 s (bands at 70 k-points) on 4 vCPUs.", "r²SCAN+rVV10 single point with band energies, 4 runs (6 atoms, 45 k-points): from 7 s (bands at 291 k-points) to 15 s (bands at 320 k-points) on 16 vCPUs (Intel Xeon), summing to 43 s.", "BoltzTraP2, band interpolation and Boltzmann transport (6 atoms, 4 bands, 615 irreducible k-points): 26 s on 4 vCPUs (AMD EPYC).", "Together these used 15 vCPU-minutes."]}}